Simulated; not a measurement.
{"formula": "Ba5Sb2O9(O2)", "space_group": "C2/c", "property": "Mössbauer parameters", "of": {"nucleus": "121Sb"}, "method": {"name": "r²SCAN", "program": "dft", "known_error": "In our tests its isomer shifts missed 16 measured ones by 0.5 mm/s on average, and its quadrupole couplings missed 83 measured ones of various elements, three of them Sb's, by 10% in the median."}, "notes": ["The parameters are for atoms at rest. Velocities are for the γ ray of 37.13 keV. The coupling is eQVzz, for the ground level's tabulated quadrupole moment Q of −543 mb (Stone, IAEA, INDC(NDS)-0833, 2021).", "The isomer shift is against InSb, from the density at the nucleus by a straight line that is fitted to the measured shifts of 16 sites. In our tests that line put InSb itself at +0.47 mm/s, and not at zero. How well it ranks similar crystals hasn't been tested.", "Spin–orbit coupling is left out, which can move the gradients at and beside Sb. In our tests it moved some heavy elements' by next to nothing, and Bi's in Bi₂Se₃ by over half.", "The remaining notes are on the crystal's structure and ground state.", "The gap in r²SCAN is typically 20 to 30% too narrow, by our tests."], "structure": {"cell": {"a": 6.087, "b": 10.504, "c": 18.36, "beta": 91.73}, "sites": [["Ba", "4e", 0, 0.1629, 0.25], ["Ba", "8f", -0.0004, 0.4998, 0.3645], ["Ba", "8f", 0.0083, 0.1641, 0.4775], ["Sb", "8f", 0.01, 0.1677, 0.6715], ["O", "4e", 0, 0.6871, 0.25], ["O", "8f", 0.0221, 0.0061, 0.6221], ["O", "8f", 0.1053, 0.4635, 0.5003], ["O", "8f", 0.2136, 0.2452, 0.891], ["O", "8f", 0.2158, 0.0984, 0.7559], ["O", "8f", 0.242, 0.2542, 0.3741]], "relaxed_in": "r²SCAN", "starting_structure": "a guess, made by putting other elements into another crystal's structure, and relaxing or resizing it with learned potentials"}, "values": {"sites": {"Sb": {"isomer_shift_mm_per_s": 7.5, "quadrupole_coupling_mm_per_s": -1.78, "Vzz_1e21_V_per_m2": 4.05, "asymmetry": 0.34, "Vzz_axis": "at 57° to its shortest bond (to O)"}}}, "ground_state": {"method": "r²SCAN", "program": "dft", "energy_above_hull_meV_per_atom": 0, "magnetic_order": "none"}, "notes_on_the_results": {"notes": ["By Löwdin's projections, Sb's valence shell holds 0.98 s and 1.83 p electrons, of which the p orbital along the axis of Vzz holds 0.61 electrons, and the two across it 0.61 each on average. These counts move charge from anions to cations, so they compare only between sites with like neighbours, and to about 0.03 electron. In our tests an imbalance of under 0.2 electron followed the gradient poorly. In a few test crystals an s electron was worth about −19 mm/s of shift, and a p electron +1."]}, "run_times": {"this_property": ["r²SCAN single point with electric field gradients (36 atoms, 64 k-points): 16 s on 16 vCPUs (AMD EPYC).", "r²SCAN single point (36 atoms, 64 k-points): 29 s on 16 vCPUs (AMD EPYC).", "Together these used 12 vCPU-minutes."]}}